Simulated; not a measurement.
{"formula": "Hf4FeSi", "space_group": "P4/mcc", "property": "plasma frequency and Fermi velocity", "method": {"name": "r²SCAN", "program": "The DFT code and BoltzTraP2 26.3.1", "known_error": "In our tests on 28 metals, its plasma frequencies missed the measured ones by 13% in the median and were mostly too high, most of all in the magnets Fe and FeSn, at 1.7 and 2.6 times the measured."}, "notes": ["BoltzTraP2 interpolated the bands from 237 irreducible k-points. The sums over the Fermi surface are at 300 K, without spin–orbit coupling. The plasma frequency is Drude's, unscreened. All electrons are taken to have one mean free path λ, which isn't calculated. Correlations that make electrons heavier are left out.", "These are the figures of the magnetic order that is given, and can change much with that order.", "The remaining notes are on the crystal's structure and ground state.", "r²SCAN puts the magnetic metals Cr, Fe and Co too low in energy beside many of their compounds, so one that has been made can seem unstable, most of all where that element is among its competing phases.", "r²SCAN can give a metal moments that are too large, or that the real one lacks, and can choose the wrong order."], "structure": {"cell": {"a": 6.538, "c": 5.181}, "sites": [["Hf", "8m", 0.1566, 0.3363, 0], ["Fe", "2a", 0, 0, 0.25], ["Si", "2c", 0.5, 0.5, 0.25]], "relaxed_in": "r²SCAN", "starting_structure": "a calculated one from the Alexandria database"}, "values": {"plasma_frequency_eV": 2.54, "rms_fermi_velocity_1e5_m_per_s": 2.91, "resistivity_times_mean_free_path_1e-16_ohm_m2": 25.6, "lowest_plasma_frequency_eV": 1.96, "highest_plasma_frequency_eV": 3.41, "resistivity_times_mean_free_path_along_best_axis_1e-16_ohm_m2": 16.2, "resistivity_times_mean_free_path_along_worst_axis_1e-16_ohm_m2": 36.1, "spin_polarisation_of_current_percent": 16}, "ground_state": {"method": "r²SCAN", "program": "dft", "energy_above_hull_meV_per_atom": 84, "magnetic_order": "ferromagnetic"}, "notes_on_the_results": {"notes": ["The plasma frequency is 1.96 eV in the ab plane and 3.41 along c, with a root mean square of 2.54.", "The resistivity times λ is 36.1 × 10⁻¹⁶ Ω m² in the ab plane and 16.2 along c, with a harmonic mean of 25.6.", "The mean plasma frequency is 1.94 eV for the majority spin and 1.65 eV for the minority spin, which add in squares. In these sums the two spins have 0.25 and 0.29 states per eV and atom, with root-mean-square velocities of 3.26 and 2.57 × 10⁵ m/s. With one relaxation time, the current's spin polarisation is 16%, in favour of the majority spin."]}, "run_times": {"this_property": ["r²SCAN single point with band energies, 5 runs (12 atoms, 384 k-points, spin-polarised): from 44 s (bands at 100 k-points) to 97 s (bands at 320 k-points) on 16 vCPUs (Intel Xeon), summing to 6.0 min.", "BoltzTraP2, band interpolation and Boltzmann transport, 3 runs (12 atoms): from 6 s (17 bands, 100 irreducible k-points) to 10 s (17 bands, 237 irreducible k-points) on 4 vCPUs (AMD EPYC), summing to 23 s.", "Together these used 98 vCPU-minutes."]}}